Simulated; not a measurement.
{"material": "amorphous Mg₀.₇P₀.₃O₁.₄₅ on GaN", "family": "amorphous insulators on GaN and silicon carbide", "design": {"channel": "GaN", "host": "Mg", "guest": "P", "share": 0.3, "nitrogen": 0}, "what": "one periodic stack of amorphous Mg₀.₇P₀.₃O₁.₄₅ and GaN(0001), with two interfaces", "formula": "Ga120Mg37H18N120O86P16", "method": "Quenched from the melt with the learned potential PET-MAD, and partly relaxed in r²SCAN with the channel's inner planes held. The barriers use this stack's line-up, HSE06 edges for the channel, and dielectric-dependent PBE0 edges for the vibrating glass. The channel is two mirrored halves, whose backs are capped with hydrogen and face each other across a gap.", "check_against_measurements": {"summary": "Barriers for holes were compared with 18 photoemission values from three groups, mostly of simple oxides on GaN. A change of insulator within one group's values was 0.63 eV off, against 1.03 eV for predicting no change, but among the metal oxides alone it was hardly better than predicting no change. Barriers for electrons failed the same check (1.6 eV off, no better than no change), and oxynitrides, the interface's own dipole and the other properties are unchecked.", "properties": {"barrier for holes": {"bar": "missed, with an error in a change of 0.63 eV, where 0.5 was allowed and predicting no change gives 1.03", "least_change_taken_as_resolved": "0.65 eV"}}, "failed": {"barrier for electrons": "an error in a change of 1.63 eV, against a bar of 0.50 and 1.60 for predicting no change"}}, "known_limit": "Against 12 measured cases on GaN and SiC, ten of this method's conduction edges were within about 0.8 eV, as often high as low. MgO's was about 3 eV too low, and that of an oxide of Al and Ti 1.5 eV too high. So a change in the barrier for electrons between insulators was no better than predicting none.", "caveats": ["By our own rule, a cell is partly crystallised if its cations' strongest Bragg peak is over half a perfect crystal's. Glassy ones have 0.15 to 0.4 of it, and some lie between.", "The hybrid's gaps of these glasses can miss those of real films by about 2 eV either way. Silica's is 9.9 eV against a measured 8.9 (Afanas'ev and Stesmans, 2000), and MgO's barriers on GaN are 2.3 eV for holes and 0.1 for electrons, against a measured 1.2 and 2.8 (Supardan and colleagues, 2019)."], "why_null": "On GaN, this method put the conduction edge about 3 eV too low for MgO, and 1.5 eV too high for an oxide of Al and Ti, so it gives no barrier for electrons for insulators like those.", "against_photoemission": "This very pair wasn't compared. In the check's MgO on GaN, the insulator's conduction edge over the channel's valence edge is 2.91 eV below one group's measured value, and the barrier for holes is 1.12 eV above one group's measured value. This design may miss by another amount.", "quench_ps": 13.8, "partly_crystallised": false, "strongest_bragg_peak_of_the_cations": 0.198, "barriers_ev": {"electrons": null, "holes": 1.694}, "r2scan_gap_at_one_k_point_ev": 1.156, "largest_force_left_ev_angstrom": 0.129, "structure_from_learned_potential": {"lattice_angstrom": [[9.567, 5.524, 0.0], [-9.567, 5.524, 0.0], [0.0, 0.0, 47.311]], "sites_fractional": [["Ga", 0.9998, 0.496, 0.5942], ["Ga", 0.1728, 0.8338, 0.5918], ["Ga", 0.0023, 0.0035, 0.5925], ["Ga", 0.1675, 0.3322, 0.5907], ["Ga", 0.3367, 0.6691, 0.59], ["Ga", 0.3356, 0.1703, 0.5919], ["Ga", 0.5072, 0.5042, 0.5951], ["Ga", 0.6738, 0.8349, 0.5966], ["Ga", 0.5028, 0.9994, 0.5914], ["Ga", 0.6664, 0.331, 0.593], ["Ga", 0.8396, 0.668, 0.5942], ["Ga", 0.8322, 0.1663, 0.5953], ["N", 0.1673, 0.6656, 0.5788], ["N", 0.3366, 0.0028, 0.5797], ["N", 0.1683, 0.1671, 0.5781], ["N", 0.3368, 0.5009, 0.5804], ["N", 0.5071, 0.8342, 0.5794], ["N", 0.5, 0.3367, 0.5794], ["N", 0.6718, 0.6687, 0.5805], ["N", 0.8356, 0.0018, 0.5803], ["N", 0.668, 0.1643, 0.579], ["N", 0.8345, 0.4988, 0.5798], ["N", 0.0076, 0.8384, 0.5802], ["N", 0.9999, 0.3302, 0.5798], ["Ga", 0.1658, 0.6658, 0.5377], ["Ga", 0.3338, 0.0006, 0.5379], ["Ga", 0.1664, 0.1662, 0.5374], ["Ga", 0.3347, 0.4999, 0.5382], ["Ga", 0.5025, 0.834, 0.5381], ["Ga", 0.5005, 0.3346, 0.5383], ["Ga", 0.6674, 0.6673, 0.5392], ["Ga", 0.8329, 0.0002, 0.539], ["Ga", 0.6676, 0.1668, 0.5381], ["Ga", 0.8334, 0.5, 0.5387], ["Ga", 0.0004, 0.8338, 0.5384], ["Ga", 0.9989, 0.3325, 0.5384], ["N", 0.0, 0.5, 0.5246], ["N", 0.1667, 0.8333, 0.5246], ["N", 0.0, 0.0, 0.5246], ["N", 0.1667, 0.3333, 0.5246], ["N", 0.3333, 0.6667, 0.5246], ["N", 0.3333, 0.1667, 0.5246], ["N", 0.5, 0.5, 0.5246], ["N", 0.6667, 0.8333, 0.5246], ["N", 0.5, 0.0, 0.5246], ["N", 0.6667, 0.3333, 0.5246], ["N", 0.8333, 0.6667, 0.5246], ["N", 0.8333, 0.1667, 0.5246], ["Ga", 0.0, 0.5, 0.4833], ["Ga", 0.1667, 0.8333, 0.4833], ["Ga", 0.0, 0.0, 0.4833], ["Ga", 0.1667, 0.3333, 0.4833], ["Ga", 0.3333, 0.6667, 0.4833], ["Ga", 0.3333, 0.1667, 0.4833], ["Ga", 0.5, 0.5, 0.4833], ["Ga", 0.6667, 0.8333, 0.4833], ["Ga", 0.5, 0.0, 0.4833], ["Ga", 0.6667, 0.3333, 0.4833], ["Ga", 0.8333, 0.6667, 0.4833], ["Ga", 0.8333, 0.1667, 0.4833], ["N", 0.1667, 0.6667, 0.4697], ["N", 0.3333, 1.0, 0.4697], ["N", 0.1667, 0.1667, 0.4697], ["N", 0.3333, 0.5, 0.4697], ["N", 0.5, 0.8333, 0.4697], ["N", 0.5, 0.3333, 0.4697], ["N", 0.6667, 0.6667, 0.4697], ["N", 0.8333, 1.0, 0.4697], ["N", 0.6667, 0.1667, 0.4697], ["N", 0.8333, 0.5, 0.4697], ["N", 0.0, 0.8333, 0.4697], ["N", 1.0, 0.3333, 0.4697], ["Ga", 0.1667, 0.6667, 0.4284], ["Ga", 0.3333, 1.0, 0.4284], ["Ga", 0.1667, 0.1667, 0.4284], ["Ga", 0.3333, 0.5, 0.4284], ["Ga", 0.5, 0.8333, 0.4284], ["Ga", 0.5, 0.3333, 0.4284], ["Ga", 0.6667, 0.6667, 0.4284], ["Ga", 0.8333, 1.0, 0.4284], ["Ga", 0.6667, 0.1667, 0.4284], ["Ga", 0.8333, 0.5, 0.4284], ["Ga", 0.0, 0.8333, 0.4284], ["Ga", 1.0, 0.3333, 0.4284], ["N", 0.0, 0.5, 0.4148], ["N", 0.1667, 0.8333, 0.4148], ["N", 0.0, 0.0, 0.4148], ["N", 0.1667, 0.3333, 0.4148], ["N", 0.3333, 0.6667, 0.4148], ["N", 0.3333, 0.1667, 0.4148], ["N", 0.5, 0.5, 0.4148], ["N", 0.6667, 0.8333, 0.4148], ["N", 0.5, 0.0, 0.4148], ["N", 0.6667, 0.3333, 0.4148], ["N", 0.8333, 0.6667, 0.4148], ["N", 0.8333, 0.1667, 0.4148], ["Ga", 0.0, 0.5, 0.3735], ["Ga", 0.1667, 0.8333, 0.3735], ["Ga", 0.0, 0.0, 0.3735], ["Ga", 0.1667, 0.3333, 0.3735], ["Ga", 0.3333, 0.6667, 0.3735], ["Ga", 0.3333, 0.1667, 0.3735], ["Ga", 0.5, 0.5, 0.3735], ["Ga", 0.6667, 0.8333, 0.3735], ["Ga", 0.5, 0.0, 0.3735], ["Ga", 0.6667, 0.3333, 0.3735], ["Ga", 0.8333, 0.6667, 0.3735], ["Ga", 0.8333, 0.1667, 0.3735], ["N", 0.1667, 0.6667, 0.3599], ["N", 0.3333, 1.0, 0.3599], ["N", 0.1667, 0.1667, 0.3599], ["N", 0.3333, 0.5, 0.3599], ["N", 0.5, 0.8333, 0.3599], ["N", 0.5, 0.3333, 0.3599], ["N", 0.6667, 0.6667, 0.3599], ["N", 0.8333, 1.0, 0.3599], ["N", 0.6667, 0.1667, 0.3599], ["N", 0.8333, 0.5, 0.3599], ["N", 0.0, 0.8333, 0.3599], ["N", 1.0, 0.3333, 0.3599], ["H", 0.3333, 1.0, 0.3384], ["H", 0.1667, 0.1667, 0.3384], ["H", 0.3333, 0.5, 0.3384], ["H", 0.5, 0.8333, 0.3384], ["H", 0.6667, 0.6667, 0.3384], ["H", 0.6667, 0.1667, 0.3384], ["H", 0.8333, 0.5, 0.3384], ["H", 0.0, 0.8333, 0.3384], ["H", 1.0, 0.3333, 0.3384], ["Ga", 0.9995, 0.4973, 0.0016], ["Ga", 0.1706, 0.8334, 0.0002], ["Ga", 0.0027, 0.9977, 0.9978], ["Ga", 0.163, 0.3304, 0.0044], ["Ga", 0.3333, 0.6591, 0.0001], ["Ga", 0.332, 0.1665, 0.9986], ["Ga", 0.5002, 0.4984, 0.001], ["Ga", 0.6655, 0.8398, 0.0005], ["Ga", 0.503, 0.006, 0.0017], ["Ga", 0.6706, 0.3384, 0.9983], ["Ga", 0.8356, 0.6686, 0.9969], ["Ga", 0.834, 0.1681, 0.004], ["N", 0.1691, 0.6632, 0.013], ["N", 0.3366, 0.0038, 0.0138], ["N", 0.166, 0.1638, 0.0136], ["N", 0.333, 0.497, 0.0146], ["N", 0.4958, 0.8327, 0.0127], ["N", 0.5002, 0.3325, 0.0131], ["N", 0.6666, 0.6708, 0.0119], ["N", 0.8358, 0.9993, 0.0135], ["N", 0.668, 0.1712, 0.0146], ["N", 0.8356, 0.5037, 0.0129], ["N", 0.0014, 0.8317, 0.013], ["N", 0.9999, 0.3346, 0.0166], ["Ga", 0.167, 0.6664, 0.0548], ["Ga", 0.3335, 0.0009, 0.0549], ["Ga", 0.1666, 0.1648, 0.0549], ["Ga", 0.3338, 0.5001, 0.0557], ["Ga", 0.4994, 0.8332, 0.0549], ["Ga", 0.4999, 0.3324, 0.0544], ["Ga", 0.6676, 0.6673, 0.0542], ["Ga", 0.8347, 0.9995, 0.055], ["Ga", 0.6666, 0.1682, 0.0555], ["Ga", 0.8332, 0.5007, 0.0544], ["Ga", 0.9997, 0.8328, 0.0541], ["Ga", 0.0, 0.3341, 0.0567], ["N", 0.0, 0.5, 0.0684], ["N", 0.1667, 0.8333, 0.0684], ["N", 0.0, 0.0, 0.0684], ["N", 0.1667, 0.3333, 0.0684], ["N", 0.3333, 0.6667, 0.0684], ["N", 0.3333, 0.1667, 0.0684], ["N", 0.5, 0.5, 0.0684], ["N", 0.6667, 0.8333, 0.0684], ["N", 0.5, 0.0, 0.0684], ["N", 0.6667, 0.3333, 0.0684], ["N", 0.8333, 0.6667, 0.0684], ["N", 0.8333, 0.1667, 0.0684], ["Ga", 0.0, 0.5, 0.1098], ["Ga", 0.1667, 0.8333, 0.1098], ["Ga", 0.0, 0.0, 0.1098], ["Ga", 0.1667, 0.3333, 0.1098], ["Ga", 0.3333, 0.6667, 0.1098], ["Ga", 0.3333, 0.1667, 0.1098], ["Ga", 0.5, 0.5, 0.1098], ["Ga", 0.6667, 0.8333, 0.1098], ["Ga", 0.5, 0.0, 0.1098], ["Ga", 0.6667, 0.3333, 0.1098], ["Ga", 0.8333, 0.6667, 0.1098], ["Ga", 0.8333, 0.1667, 0.1098], ["N", 0.1667, 0.6667, 0.1233], ["N", 0.3333, 1.0, 0.1233], ["N", 0.1667, 0.1667, 0.1233], ["N", 0.3333, 0.5, 0.1233], ["N", 0.5, 0.8333, 0.1233], ["N", 0.5, 0.3333, 0.1233], ["N", 0.6667, 0.6667, 0.1233], ["N", 0.8333, 1.0, 0.1233], ["N", 0.6667, 0.1667, 0.1233], ["N", 0.8333, 0.5, 0.1233], ["N", 0.0, 0.8333, 0.1233], ["N", 1.0, 0.3333, 0.1233], ["Ga", 0.1667, 0.6667, 0.1647], ["Ga", 0.3333, 1.0, 0.1647], ["Ga", 0.1667, 0.1667, 0.1647], ["Ga", 0.3333, 0.5, 0.1647], ["Ga", 0.5, 0.8333, 0.1647], ["Ga", 0.5, 0.3333, 0.1647], ["Ga", 0.6667, 0.6667, 0.1647], ["Ga", 0.8333, 1.0, 0.1647], ["Ga", 0.6667, 0.1667, 0.1647], ["Ga", 0.8333, 0.5, 0.1647], ["Ga", 0.0, 0.8333, 0.1647], ["Ga", 1.0, 0.3333, 0.1647], ["N", 0.0, 0.5, 0.1782], ["N", 0.1667, 0.8333, 0.1782], ["N", 0.0, 0.0, 0.1782], ["N", 0.1667, 0.3333, 0.1782], ["N", 0.3333, 0.6667, 0.1782], ["N", 0.3333, 0.1667, 0.1782], ["N", 0.5, 0.5, 0.1782], ["N", 0.6667, 0.8333, 0.1782], ["N", 0.5, 0.0, 0.1782], ["N", 0.6667, 0.3333, 0.1782], ["N", 0.8333, 0.6667, 0.1782], ["N", 0.8333, 0.1667, 0.1782], ["Ga", 0.0, 0.5, 0.2196], ["Ga", 0.1667, 0.8333, 0.2196], ["Ga", 0.0, 0.0, 0.2196], ["Ga", 0.1667, 0.3333, 0.2196], ["Ga", 0.3333, 0.6667, 0.2196], ["Ga", 0.3333, 0.1667, 0.2196], ["Ga", 0.5, 0.5, 0.2196], ["Ga", 0.6667, 0.8333, 0.2196], ["Ga", 0.5, 0.0, 0.2196], ["Ga", 0.6667, 0.3333, 0.2196], ["Ga", 0.8333, 0.6667, 0.2196], ["Ga", 0.8333, 0.1667, 0.2196], ["N", 0.1667, 0.6667, 0.2331], ["N", 0.3333, 1.0, 0.2331], ["N", 0.1667, 0.1667, 0.2331], ["N", 0.3333, 0.5, 0.2331], ["N", 0.5, 0.8333, 0.2331], ["N", 0.5, 0.3333, 0.2331], ["N", 0.6667, 0.6667, 0.2331], ["N", 0.8333, 1.0, 0.2331], ["N", 0.6667, 0.1667, 0.2331], ["N", 0.8333, 0.5, 0.2331], ["N", 0.0, 0.8333, 0.2331], ["N", 1.0, 0.3333, 0.2331], ["H", 0.3333, 1.0, 0.2547], ["H", 0.1667, 0.1667, 0.2547], ["H", 0.3333, 0.5, 0.2547], ["H", 0.5, 0.8333, 0.2547], ["H", 0.6667, 0.6667, 0.2547], ["H", 0.6667, 0.1667, 0.2547], ["H", 0.8333, 0.5, 0.2547], ["H", 0.0, 0.8333, 0.2547], ["H", 1.0, 0.3333, 0.2547], ["Mg", 0.9622, 0.3428, 0.6599], ["O", 0.1869, 0.3187, 0.6315], ["O", 0.2532, 0.9637, 0.7065], ["O", 0.3328, 0.7104, 0.8006], ["O", 0.7483, 0.9977, 0.8174], ["O", 0.0007, 0.4597, 0.9619], ["O", 0.7473, 0.1364, 0.8589], ["O", 0.1197, 0.3127, 0.9652], ["Mg", 0.9664, 0.053, 0.8158], ["O", 0.7084, 0.638, 0.8455], ["Mg", 0.5051, 0.2003, 0.9434], ["P", 0.4051, 0.6261, 0.7923], ["O", 0.582, 0.1782, 0.738], ["P", 0.4129, 0.5539, 0.9412], ["O", 0.7079, 0.5259, 0.6791], ["Mg", 0.232, 0.5046, 0.8877], ["P", 0.1098, 0.268, 0.8516], ["O", 0.2203, 0.8689, 0.8152], ["O", 0.9028, 0.174, 0.6874], ["O", 0.2629, 0.3151, 0.8606], ["O", 0.47, 0.9588, 0.6316], ["O", 0.602, 0.3191, 0.856], ["P", 0.1712, 0.1754, 0.6434], ["Mg", 0.7192, 0.9119, 0.7776], ["O", 0.8091, 0.9508, 0.7364], ["Mg", 0.452, 0.0838, 0.7005], ["O", 0.4629, 0.4828, 0.9624], ["P", 0.2061, 0.0133, 0.7314], ["O", 0.5313, 0.6619, 0.9234], ["O", 0.9384, 0.6151, 0.8989], ["Mg", 0.3134, 0.1854, 0.8805], ["O", 0.8779, 0.8883, 0.7911], ["Mg", 0.3373, 0.5074, 0.6505], ["O", 0.0091, 0.9886, 0.9592], ["O", 0.4384, 0.5648, 0.8188], ["O", 0.0266, 0.0556, 0.6324], ["P", 0.6049, 0.9669, 0.9421], ["O", 0.3173, 0.6174, 0.7206], ["O", 0.2946, 0.0566, 0.8499], ["O", 0.7951, 0.3469, 0.68], ["Mg", 0.4793, 0.2673, 0.7656], ["O", 0.8569, 0.1978, 0.9656], ["O", 0.4657, 0.8649, 0.9272], ["O", 0.8107, 0.8576, 0.6863], ["O", 0.3457, 0.8083, 0.6746], ["O", 0.5937, 0.7483, 0.7156], ["O", 0.647, 0.8749, 0.8622], ["O", 0.1704, 0.8334, 0.9077], ["O", 0.8033, 0.7301, 0.7323], ["O", 0.4815, 0.2474, 0.6836], ["Mg", 0.9578, 0.8836, 0.7556], ["Mg", 0.4784, 0.1416, 0.8262], ["P", 0.173, 0.9654, 0.8288], ["O", 0.686, 0.0636, 0.7659], ["O", 0.2054, 0.8403, 0.9632], ["Mg", 0.1585, 0.9575, 0.9387], ["O", 0.6212, 0.2867, 0.6292], ["O", 0.3211, 0.1575, 0.9593], ["Mg", 0.3152, 0.7684, 0.8416], ["O", 0.2929, 0.162, 0.631], ["P", 0.8143, 0.489, 0.693], ["Mg", 0.5541, 0.6755, 0.8494], ["Mg", 0.8433, 0.2185, 0.8933], ["O", 0.1649, 0.3525, 0.7229], ["O", 0.3201, 0.4942, 0.7747], ["P", 0.2476, 0.4788, 0.704], ["Mg", 0.4679, 0.5829, 0.7406], ["Mg", 0.6343, 0.4636, 0.8217], ["O", 0.6684, 0.3523, 0.9602], ["O", 0.5955, 0.0377, 0.6896], ["O", 0.4692, 0.0719, 0.7838], ["O", 0.1575, 0.6057, 0.91], ["Mg", 0.797, 0.6607, 0.8823], ["Mg", 0.1959, 0.224, 0.9384], ["P", 0.0977, 0.6877, 0.8935], ["Mg", 0.8498, 0.7328, 0.8151], ["O", 0.1603, 0.9063, 0.7565], ["O", 0.3219, 0.1629, 0.7399], ["Mg", 0.7581, 0.1922, 0.7085], ["O", 0.8491, 0.8315, 0.9014], ["O", 0.5259, 0.4411, 0.7444], ["Mg", 0.5558, 0.3778, 0.6539], ["Mg", 0.5291, 0.7965, 0.8958], ["O", 0.3504, 0.6892, 0.6306], ["Mg", 0.7323, 0.6995, 0.6545], ["O", 0.7026, 0.8435, 0.6346], ["O", 0.1576, 0.0634, 0.8085], ["O", 0.5091, 0.5125, 0.6346], ["O", 0.6553, 0.4807, 0.8994], ["O", 0.0124, 0.495, 0.6319], ["P", 0.6257, 0.3367, 0.8883], ["Mg", 0.0158, 0.6576, 0.6486], ["P", 0.3457, 0.8196, 0.6433], ["O", 0.464, 0.3024, 0.8061], ["Mg", 0.7298, 0.5461, 0.7518], ["O", 0.7705, 0.5652, 0.792], ["O", 0.825, 0.6705, 0.9585], ["O", 0.5404, 0.7235, 0.7757], ["Mg", 0.2671, 0.7477, 0.9383], ["O", 0.7921, 0.4586, 0.7245], ["O", 0.5158, 0.9741, 0.8368], ["O", 0.8734, 0.6888, 0.6317], ["O", 0.0299, 0.8778, 0.8444], ["O", 0.1672, 0.0932, 0.908], ["O", 0.0081, 0.111, 0.8579], ["Mg", 0.8309, 0.8374, 0.941], ["Mg", 0.8224, 0.0153, 0.6578], ["P", 0.5511, 0.0564, 0.7583], ["O", 0.1697, 0.4779, 0.677], ["O", 0.174, 0.1813, 0.6749], ["O", 0.7073, 0.0452, 0.919], ["O", 0.8154, 0.166, 0.6341], ["O", 0.3884, 0.6689, 0.869], ["O", 0.1363, 0.6937, 0.8626], ["Mg", 0.4205, 0.3308, 0.7105], ["O", 0.0731, 0.0238, 0.7271], ["Mg", 0.7948, 0.5073, 0.9344], ["O", 0.109, 0.2771, 0.819], ["P", 0.7552, 0.8233, 0.7167], ["P", 0.6662, 0.9997, 0.8435], ["Mg", 0.0489, 0.1649, 0.7066], ["P", 0.9894, 0.3188, 0.9527], ["Mg", 0.6444, 0.1584, 0.6531], ["O", 0.063, 0.3571, 0.8676], ["O", 0.4838, 0.2254, 0.9023], ["O", 0.666, 0.8898, 0.9606], ["Mg", 0.3109, 0.3487, 0.8067], ["Mg", 0.0105, 0.9695, 0.883], ["O", 0.9944, 0.2994, 0.9215], ["O", 0.9615, 0.606, 0.6868], ["O", 0.2069, 0.8119, 0.6324], ["O", 0.3017, 0.4375, 0.9222], ["Mg", 0.47, 0.8311, 0.7065], ["O", 0.4417, 0.9135, 0.745], ["O", 0.7422, 0.3186, 0.9011], ["O", 0.5568, 0.0495, 0.9619], ["O", 0.3421, 0.6267, 0.9594], ["Mg", 0.2921, 0.8601, 0.7774], ["O", 0.3783, 0.4704, 0.692]]}, "structure_after_r2scan": {"lattice_angstrom": [[9.567, 5.524, 0.0], [-9.567, 5.524, 0.0], [0.0, 0.0, 47.311]], "sites_fractional": [["Ga", 0.9958, 0.492, 0.5944], ["Ga", 0.1686, 0.8299, 0.5918], ["Ga", 0.9995, 0.0006, 0.5919], ["Ga", 0.1654, 0.3292, 0.5904], ["Ga", 0.3336, 0.6664, 0.5895], ["Ga", 0.333, 0.1663, 0.5917], ["Ga", 0.5052, 0.5016, 0.5947], ["Ga", 0.6713, 0.8314, 0.5953], ["Ga", 0.4995, 0.9959, 0.5922], ["Ga", 0.6621, 0.3259, 0.5944], ["Ga", 0.8364, 0.665, 0.5942], ["Ga", 0.8288, 0.1631, 0.5955], ["N", 0.1635, 0.6619, 0.5787], ["N", 0.3338, 0.9989, 0.5797], ["N", 0.1663, 0.1644, 0.5778], ["N", 0.3345, 0.4985, 0.58], ["N", 0.504, 0.832, 0.5792], ["N", 0.498, 0.3332, 0.5796], ["N", 0.6695, 0.6654, 0.5798], ["N", 0.8339, 0.0003, 0.5798], ["N", 0.6645, 0.1612, 0.5795], ["N", 0.8299, 0.4942, 0.5801], ["N", 0.0047, 0.8356, 0.58], ["N", 0.9974, 0.3271, 0.5799], ["Ga", 0.1651, 0.6653, 0.5378], ["Ga", 0.3337, 0.0001, 0.5381], ["Ga", 0.1664, 0.166, 0.5373], ["Ga", 0.3345, 0.4995, 0.5381], ["Ga", 0.5023, 0.8341, 0.5381], ["Ga", 0.5006, 0.3342, 0.5386], ["Ga", 0.6673, 0.6668, 0.5389], ["Ga", 0.8328, 0.0004, 0.5388], ["Ga", 0.6671, 0.1665, 0.5385], ["Ga", 0.8324, 0.4991, 0.539], ["Ga", 0.0001, 0.8335, 0.5384], ["Ga", 0.9985, 0.3322, 0.5386], ["N", 0.0, 0.5, 0.5246], ["N", 0.1667, 0.8333, 0.5246], ["N", 0.0, 0.0, 0.5246], ["N", 0.1667, 0.3333, 0.5246], ["N", 0.3333, 0.6667, 0.5246], ["N", 0.3333, 0.1667, 0.5246], ["N", 0.5, 0.5, 0.5246], ["N", 0.6667, 0.8333, 0.5246], ["N", 0.5, 0.0, 0.5246], ["N", 0.6667, 0.3333, 0.5246], ["N", 0.8333, 0.6667, 0.5246], ["N", 0.8333, 0.1667, 0.5246], ["Ga", 0.0, 0.5, 0.4833], ["Ga", 0.1667, 0.8333, 0.4833], ["Ga", 0.0, 0.0, 0.4833], ["Ga", 0.1667, 0.3333, 0.4833], ["Ga", 0.3333, 0.6667, 0.4833], ["Ga", 0.3333, 0.1667, 0.4833], ["Ga", 0.5, 0.5, 0.4833], ["Ga", 0.6667, 0.8333, 0.4833], ["Ga", 0.5, 0.0, 0.4833], ["Ga", 0.6667, 0.3333, 0.4833], ["Ga", 0.8333, 0.6667, 0.4833], ["Ga", 0.8333, 0.1667, 0.4833], ["N", 0.1667, 0.6667, 0.4697], ["N", 0.3333, 1.0, 0.4697], ["N", 0.1667, 0.1667, 0.4697], ["N", 0.3333, 0.5, 0.4697], ["N", 0.5, 0.8333, 0.4697], ["N", 0.5, 0.3333, 0.4697], ["N", 0.6667, 0.6667, 0.4697], ["N", 0.8333, 1.0, 0.4697], ["N", 0.6667, 0.1667, 0.4697], ["N", 0.8333, 0.5, 0.4697], ["N", 0.0, 0.8333, 0.4697], ["N", 1.0, 0.3333, 0.4697], ["Ga", 0.1667, 0.6667, 0.4284], ["Ga", 0.3333, 1.0, 0.4284], ["Ga", 0.1667, 0.1667, 0.4284], ["Ga", 0.3333, 0.5, 0.4284], ["Ga", 0.5, 0.8333, 0.4284], ["Ga", 0.5, 0.3333, 0.4284], ["Ga", 0.6667, 0.6667, 0.4284], ["Ga", 0.8333, 1.0, 0.4284], ["Ga", 0.6667, 0.1667, 0.4284], ["Ga", 0.8333, 0.5, 0.4284], ["Ga", 0.0, 0.8333, 0.4284], ["Ga", 1.0, 0.3333, 0.4284], ["N", 0.0, 0.5, 0.4148], ["N", 0.1667, 0.8333, 0.4148], ["N", 0.0, 0.0, 0.4148], ["N", 0.1667, 0.3333, 0.4148], ["N", 0.3333, 0.6667, 0.4148], ["N", 0.3333, 0.1667, 0.4148], ["N", 0.5, 0.5, 0.4148], ["N", 0.6667, 0.8333, 0.4148], ["N", 0.5, 0.0, 0.4148], ["N", 0.6667, 0.3333, 0.4148], ["N", 0.8333, 0.6667, 0.4148], ["N", 0.8333, 0.1667, 0.4148], ["Ga", 0.0, 0.5, 0.3735], ["Ga", 0.1667, 0.8333, 0.3735], ["Ga", 0.0, 0.0, 0.3735], ["Ga", 0.1667, 0.3333, 0.3735], ["Ga", 0.3333, 0.6667, 0.3735], ["Ga", 0.3333, 0.1667, 0.3735], ["Ga", 0.5, 0.5, 0.3735], ["Ga", 0.6667, 0.8333, 0.3735], ["Ga", 0.5, 0.0, 0.3735], ["Ga", 0.6667, 0.3333, 0.3735], ["Ga", 0.8333, 0.6667, 0.3735], ["Ga", 0.8333, 0.1667, 0.3735], ["N", 0.1667, 0.6667, 0.3599], ["N", 0.3333, 1.0, 0.3599], ["N", 0.1667, 0.1667, 0.3599], ["N", 0.3333, 0.5, 0.3599], ["N", 0.5, 0.8333, 0.3599], ["N", 0.5, 0.3333, 0.3599], ["N", 0.6667, 0.6667, 0.3599], ["N", 0.8333, 1.0, 0.3599], ["N", 0.6667, 0.1667, 0.3599], ["N", 0.8333, 0.5, 0.3599], ["N", 0.0, 0.8333, 0.3599], ["N", 1.0, 0.3333, 0.3599], ["H", 0.3333, 1.0, 0.3384], ["H", 0.1667, 0.1667, 0.3384], ["H", 0.3333, 0.5, 0.3384], ["H", 0.5, 0.8333, 0.3384], ["H", 0.6667, 0.6667, 0.3384], ["H", 0.6667, 0.1667, 0.3384], ["H", 0.8333, 0.5, 0.3384], ["H", 0.0, 0.8333, 0.3384], ["H", 1.0, 0.3333, 0.3384], ["Ga", 0.9988, 0.4992, 0.0015], ["Ga", 0.1689, 0.8362, 0.0001], ["Ga", 0.9993, 0.9974, 0.9977], ["Ga", 0.1616, 0.3316, 0.0035], ["Ga", 0.3327, 0.6617, 0.0001], ["Ga", 0.3304, 0.1685, 0.9983], ["Ga", 0.4986, 0.5003, 0.0003], ["Ga", 0.6643, 0.8424, 0.0007], ["Ga", 0.5019, 0.0086, 0.0018], ["Ga", 0.6698, 0.3407, 0.998], ["Ga", 0.8343, 0.67, 0.9966], ["Ga", 0.8334, 0.1698, 0.0037], ["N", 0.1684, 0.6657, 0.0128], ["N", 0.3359, 0.0066, 0.0138], ["N", 0.1642, 0.1651, 0.0133], ["N", 0.3315, 0.4984, 0.0143], ["N", 0.4947, 0.8353, 0.0129], ["N", 0.4993, 0.3349, 0.0128], ["N", 0.6648, 0.6724, 0.0117], ["N", 0.8342, 0.0014, 0.0137], ["N", 0.6678, 0.1733, 0.0145], ["N", 0.8348, 0.5051, 0.0128], ["N", 0.9996, 0.8323, 0.0132], ["N", 0.9995, 0.336, 0.0164], ["Ga", 0.1669, 0.6667, 0.0546], ["Ga", 0.3334, 0.0014, 0.0548], ["Ga", 0.1663, 0.1651, 0.0546], ["Ga", 0.3335, 0.5, 0.0554], ["Ga", 0.4992, 0.8336, 0.055], ["Ga", 0.4997, 0.3328, 0.0542], ["Ga", 0.6673, 0.6675, 0.054], ["Ga", 0.8346, 0.9999, 0.0549], ["Ga", 0.6667, 0.1686, 0.0553], ["Ga", 0.833, 0.5009, 0.0542], ["Ga", 0.9993, 0.8327, 0.0541], ["Ga", 0.0001, 0.3342, 0.0565], ["N", 0.0, 0.5, 0.0684], ["N", 0.1667, 0.8333, 0.0684], ["N", 0.0, 0.0, 0.0684], ["N", 0.1667, 0.3333, 0.0684], ["N", 0.3333, 0.6667, 0.0684], ["N", 0.3333, 0.1667, 0.0684], ["N", 0.5, 0.5, 0.0684], ["N", 0.6667, 0.8333, 0.0684], ["N", 0.5, 0.0, 0.0684], ["N", 0.6667, 0.3333, 0.0684], ["N", 0.8333, 0.6667, 0.0684], ["N", 0.8333, 0.1667, 0.0684], ["Ga", 0.0, 0.5, 0.1098], ["Ga", 0.1667, 0.8333, 0.1098], ["Ga", 0.0, 0.0, 0.1098], ["Ga", 0.1667, 0.3333, 0.1098], ["Ga", 0.3333, 0.6667, 0.1098], ["Ga", 0.3333, 0.1667, 0.1098], ["Ga", 0.5, 0.5, 0.1098], ["Ga", 0.6667, 0.8333, 0.1098], ["Ga", 0.5, 0.0, 0.1098], ["Ga", 0.6667, 0.3333, 0.1098], ["Ga", 0.8333, 0.6667, 0.1098], ["Ga", 0.8333, 0.1667, 0.1098], ["N", 0.1667, 0.6667, 0.1233], ["N", 0.3333, 1.0, 0.1233], ["N", 0.1667, 0.1667, 0.1233], ["N", 0.3333, 0.5, 0.1233], ["N", 0.5, 0.8333, 0.1233], ["N", 0.5, 0.3333, 0.1233], ["N", 0.6667, 0.6667, 0.1233], ["N", 0.8333, 1.0, 0.1233], ["N", 0.6667, 0.1667, 0.1233], ["N", 0.8333, 0.5, 0.1233], ["N", 0.0, 0.8333, 0.1233], ["N", 1.0, 0.3333, 0.1233], ["Ga", 0.1667, 0.6667, 0.1647], ["Ga", 0.3333, 1.0, 0.1647], ["Ga", 0.1667, 0.1667, 0.1647], ["Ga", 0.3333, 0.5, 0.1647], ["Ga", 0.5, 0.8333, 0.1647], ["Ga", 0.5, 0.3333, 0.1647], ["Ga", 0.6667, 0.6667, 0.1647], ["Ga", 0.8333, 1.0, 0.1647], ["Ga", 0.6667, 0.1667, 0.1647], ["Ga", 0.8333, 0.5, 0.1647], ["Ga", 0.0, 0.8333, 0.1647], ["Ga", 1.0, 0.3333, 0.1647], ["N", 0.0, 0.5, 0.1782], ["N", 0.1667, 0.8333, 0.1782], ["N", 0.0, 0.0, 0.1782], ["N", 0.1667, 0.3333, 0.1782], ["N", 0.3333, 0.6667, 0.1782], ["N", 0.3333, 0.1667, 0.1782], ["N", 0.5, 0.5, 0.1782], ["N", 0.6667, 0.8333, 0.1782], ["N", 0.5, 0.0, 0.1782], ["N", 0.6667, 0.3333, 0.1782], ["N", 0.8333, 0.6667, 0.1782], ["N", 0.8333, 0.1667, 0.1782], ["Ga", 0.0, 0.5, 0.2196], ["Ga", 0.1667, 0.8333, 0.2196], ["Ga", 0.0, 0.0, 0.2196], ["Ga", 0.1667, 0.3333, 0.2196], ["Ga", 0.3333, 0.6667, 0.2196], ["Ga", 0.3333, 0.1667, 0.2196], ["Ga", 0.5, 0.5, 0.2196], ["Ga", 0.6667, 0.8333, 0.2196], ["Ga", 0.5, 0.0, 0.2196], ["Ga", 0.6667, 0.3333, 0.2196], ["Ga", 0.8333, 0.6667, 0.2196], ["Ga", 0.8333, 0.1667, 0.2196], ["N", 0.1667, 0.6667, 0.2331], ["N", 0.3333, 1.0, 0.2331], ["N", 0.1667, 0.1667, 0.2331], ["N", 0.3333, 0.5, 0.2331], ["N", 0.5, 0.8333, 0.2331], ["N", 0.5, 0.3333, 0.2331], ["N", 0.6667, 0.6667, 0.2331], ["N", 0.8333, 1.0, 0.2331], ["N", 0.6667, 0.1667, 0.2331], ["N", 0.8333, 0.5, 0.2331], ["N", 0.0, 0.8333, 0.2331], ["N", 1.0, 0.3333, 0.2331], ["H", 0.3333, 1.0, 0.2547], ["H", 0.1667, 0.1667, 0.2547], ["H", 0.3333, 0.5, 0.2547], ["H", 0.5, 0.8333, 0.2547], ["H", 0.6667, 0.6667, 0.2547], ["H", 0.6667, 0.1667, 0.2547], ["H", 0.8333, 0.5, 0.2547], ["H", 0.0, 0.8333, 0.2547], ["H", 1.0, 0.3333, 0.2547], ["Mg", 0.9476, 0.3354, 0.6619], ["O", 0.1873, 0.315, 0.6308], ["O", 0.2591, 0.9656, 0.7101], ["O", 0.3222, 0.7164, 0.8038], ["O", 0.7294, 0.0159, 0.8149], ["O", 0.9993, 0.4618, 0.9622], ["O", 0.7436, 0.1482, 0.8585], ["O", 0.119, 0.3154, 0.9641], ["Mg", 0.9562, 0.0656, 0.8148], ["O", 0.6995, 0.6434, 0.8452], ["Mg", 0.5028, 0.2049, 0.9428], ["P", 0.3922, 0.6317, 0.7945], ["O", 0.5325, 0.175, 0.7423], ["P", 0.4151, 0.5662, 0.941], ["O", 0.7032, 0.5165, 0.677], ["Mg", 0.2299, 0.5256, 0.8876], ["P", 0.1009, 0.2774, 0.8509], ["O", 0.1994, 0.8676, 0.8165], ["O", 0.8961, 0.1566, 0.6862], ["O", 0.2549, 0.3144, 0.8572], ["O", 0.4595, 0.9477, 0.6319], ["O", 0.5933, 0.3259, 0.8559], ["P", 0.1674, 0.1708, 0.6428], ["Mg", 0.7036, 0.9227, 0.7763], ["O", 0.7913, 0.9641, 0.7318], ["Mg", 0.4532, 0.1076, 0.7029], ["O", 0.4558, 0.4846, 0.9617], ["P", 0.1897, 0.0048, 0.7327], ["O", 0.5388, 0.6753, 0.9246], ["O", 0.9321, 0.6237, 0.899], ["Mg", 0.3032, 0.19, 0.8797], ["O", 0.8644, 0.9014, 0.7899], ["Mg", 0.3326, 0.5065, 0.6491], ["O", 0.9959, 0.9792, 0.9597], ["O", 0.427, 0.5674, 0.8204], ["O", 0.0214, 0.0527, 0.6317], ["P", 0.6006, 0.971, 0.9426], ["O", 0.2901, 0.6076, 0.721], ["O", 0.2837, 0.0581, 0.8504], ["O", 0.7764, 0.3281, 0.6825], ["Mg", 0.4488, 0.2716, 0.765], ["O", 0.8562, 0.1991, 0.9652], ["O", 0.4628, 0.87, 0.9273], ["O", 0.7786, 0.8392, 0.6854], ["O", 0.3258, 0.791, 0.6741], ["O", 0.5682, 0.7547, 0.7171], ["O", 0.6532, 0.8874, 0.8602], ["O", 0.1631, 0.8442, 0.908], ["O", 0.7736, 0.734, 0.7339], ["O", 0.4537, 0.2562, 0.6856], ["Mg", 0.9415, 0.8688, 0.756], ["Mg", 0.4681, 0.1469, 0.8269], ["P", 0.158, 0.9679, 0.8301], ["O", 0.6753, 0.0766, 0.7594], ["O", 0.2026, 0.8504, 0.9631], ["Mg", 0.1517, 0.9679, 0.9388], ["O", 0.6066, 0.2723, 0.6302], ["O", 0.3193, 0.1644, 0.9589], ["Mg", 0.3144, 0.7854, 0.8438], ["O", 0.2858, 0.1526, 0.6304], ["P", 0.7994, 0.4741, 0.6936], ["Mg", 0.5481, 0.6835, 0.8496], ["Mg", 0.8312, 0.2221, 0.8939], ["O", 0.1803, 0.3426, 0.7204], ["O", 0.3036, 0.503, 0.7765], ["P", 0.2386, 0.4771, 0.7025], ["Mg", 0.4451, 0.5884, 0.7427], ["Mg", 0.6254, 0.4706, 0.8206], ["O", 0.6656, 0.3551, 0.96], ["O", 0.5731, 0.031, 0.6924], ["O", 0.4638, 0.0581, 0.7887], ["O", 0.1502, 0.6159, 0.9115], ["Mg", 0.7937, 0.6704, 0.8813], ["Mg", 0.2156, 0.2503, 0.9369], ["P", 0.092, 0.6977, 0.8944], ["Mg", 0.8334, 0.7435, 0.8142], ["O", 0.1443, 0.9002, 0.7582], ["O", 0.2818, 0.1591, 0.742], ["Mg", 0.748, 0.1189, 0.7136], ["O", 0.8359, 0.8371, 0.9014], ["O", 0.4971, 0.4435, 0.7441], ["Mg", 0.5432, 0.3693, 0.6548], ["Mg", 0.5464, 0.8169, 0.896], ["O", 0.34, 0.6806, 0.6298], ["Mg", 0.716, 0.6846, 0.6536], ["O", 0.7011, 0.8369, 0.6327], ["O", 0.144, 0.0673, 0.8098], ["O", 0.507, 0.5102, 0.6339], ["O", 0.6506, 0.4903, 0.8989], ["O", 0.9969, 0.4837, 0.6321], ["P", 0.6163, 0.3448, 0.8881], ["Mg", 0.0031, 0.6463, 0.6496], ["P", 0.3335, 0.8093, 0.6431], ["O", 0.4531, 0.3055, 0.806], ["Mg", 0.7014, 0.5438, 0.7507], ["O", 0.7541, 0.5794, 0.7905], ["O", 0.8172, 0.6681, 0.9585], ["O", 0.527, 0.7301, 0.7778], ["Mg", 0.2657, 0.7591, 0.9385], ["O", 0.7704, 0.4592, 0.725], ["O", 0.5049, 0.9814, 0.8405], ["O", 0.8678, 0.6853, 0.6316], ["O", 0.0155, 0.8846, 0.8461], ["O", 0.1594, 0.1063, 0.9081], ["O", 0.9943, 0.1229, 0.8582], ["Mg", 0.8199, 0.8334, 0.9411], ["Mg", 0.8254, 0.0058, 0.6554], ["P", 0.5282, 0.0564, 0.7598], ["O", 0.1482, 0.4636, 0.677], ["O", 0.1676, 0.1743, 0.6742], ["O", 0.7013, 0.0458, 0.9187], ["O", 0.8074, 0.1571, 0.6341], ["O", 0.3934, 0.6877, 0.8708], ["O", 0.1335, 0.7003, 0.8639], ["Mg", 0.378, 0.3301, 0.7112], ["O", 0.0487, 0.9939, 0.7242], ["Mg", 0.7887, 0.51, 0.9335], ["O", 0.093, 0.2836, 0.8184], ["P", 0.7286, 0.8225, 0.716], ["P", 0.6588, 0.0114, 0.8432], ["Mg", 0.0444, 0.1525, 0.7058], ["P", 0.9873, 0.3218, 0.9523], ["Mg", 0.6445, 0.1545, 0.6557], ["O", 0.0687, 0.376, 0.8672], ["O", 0.4735, 0.2361, 0.9022], ["O", 0.6627, 0.8968, 0.9612], ["Mg", 0.3006, 0.3526, 0.81], ["Mg", 0.9962, 0.9827, 0.8837], ["O", 0.9875, 0.3063, 0.9209], ["O", 0.9509, 0.584, 0.6874], ["O", 0.1956, 0.8022, 0.6318], ["O", 0.305, 0.4557, 0.9209], ["Mg", 0.4344, 0.8293, 0.7085], ["O", 0.423, 0.9082, 0.7481], ["O", 0.7297, 0.3222, 0.9015], ["O", 0.5535, 0.0553, 0.9619], ["O", 0.343, 0.6359, 0.9594], ["Mg", 0.2764, 0.8551, 0.78], ["O", 0.3754, 0.4893, 0.689]]}, "definitions": "The barrier for holes is the channel's valence edge less the insulator's, and that for electrons is the insulator's conduction edge less the channel's. By our own rule, the glass's valence edge passes over one filled level for every 20 anions, which in oxides usually puts it 0.2 to 0.7 eV under the highest, and with nitrogen can put it further. Its conduction edge passes over up to as many empty levels that are spread over fewer than ten atoms.", "run_times": ["r²SCAN and HSE06 on the channel's crystal (4 atoms): 11 s on 16 vCPUs (Intel Xeon).", "melt, quench and vibrations of the glass with PET-MAD, 6 runs (115 atoms): 2,301 to 2,423 s each on 4 vCPUs (AMD EPYC).", "r²SCAN relaxation of the glass in the DFT code, 6 runs (115 atoms): 158 to 1,501 s each on 16 vCPUs (Intel Xeon).", "levels of the glass in the DFT code, once with HSE06 and twice with dielectric-dependent PBE0, 6 runs (115 atoms): 297 to 558 s each on 16 vCPUs (Intel Xeon).", "melt and quench of the insulator on the channel with PET-MAD, 10 runs (307 atoms): 1,488 to 4,299 s each on 16 vCPUs (AMD EPYC).", "r²SCAN relaxation of the stack in the DFT code, 10 runs (397 atoms): 454 to 1,631 s each on 16 vCPUs (Intel Xeon)."]}